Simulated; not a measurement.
{"formula": "CaZnSi2O6", "space_group": "C2/c", "property": "point defect", "of": {"defect": "Ca on Zn's site"}, "method": {"name": "DD-RSH-CAM supercell at one k-point, with the atoms held where r²SCAN left them after a search in PBEsol, and corrected for its size", "program": "VASP 6.6.1, with our DFT code for the band gap and the permittivities, and pydefect 0.10.1 for the correction", "known_error": "This sort of defect wasn't checked systematically, but donors' levels deeper than 0.1 eV were 0.4 eV from measured ones on average, and anion vacancies' 0.2 eV."}, "notes": ["Charges from +2 to −2 were calculated, in a supercell of 80 atoms whose images lie 9.8 Å apart. There, at one mean-value k-point, away from Γ, VASP relaxed 17 defect structures with PBEsol, and then, with r²SCAN, the best at each charge that the defect held. A relaxation stops, often at its first step in the second functional, once it is predicted to gain under 4 meV more in the first or 8 meV in the second, and that gain is counted. One that runs out of steps may have up to 50 meV left. The size correction (after Kumagai and Oba) uses a static permittivity of 8.1 to 10.8 by axis.", "An electron that might trap itself beside it wasn't sought. Only the nearest neighbours are listed, so longer bonds may be left out.", "In our tests on nine oxides of Zn, Cd or main-group metals, DD-RSH-CAM's gap was always wider than the measured one, by 0.7 eV on average. So this gap may be too wide, and levels may lie nearer one edge or both than is given.", "The remaining notes are on the crystal's structure and ground state.", "The gap in r²SCAN is typically 20 to 30% too narrow, by our tests."], "caution": "Some of these results are doubtful; see the notes after them.", "values": {"host_band_gap_eV": 8.33, "stable_charges": null, "transition_levels": [{"charges": "+1/0", "above_valence_band_eV": null, "below_conduction_band_eV": null}]}, "structure": {"cell": {"a": 9.815, "b": 8.95, "c": 5.256, "beta": 105.93}, "sites": [["Ca", "4e", 0, 0.2009, 0.25], ["Zn", "4e", 0, 0.5943, 0.25], ["Si", "8f", 0.2136, 0.0927, 0.7699], ["O", "8f", 0.1164, 0.4111, 0.1439], ["O", "8f", 0.1396, 0.2492, 0.6775], ["O", "8f", 0.1499, 0.0186, 0.005]], "relaxed_in": "r²SCAN", "starting_structure": "a measured one from the Crystallography Open Database"}, "ground_state": {"method": "r²SCAN", "program": "our DFT code", "energy_above_hull_meV_per_atom": 10, "magnetic_order": "none"}, "notes_on_the_results": {"notes": ["VASP then ran DD-RSH-CAM on two of the defect's structures and on the perfect cell, with the atoms held. Those are the states that were stable in r²SCAN or might become so, and the hybrid hasn't tested any other charge. The valence-band top is the perfect cell's highest level, moved by r²SCAN's step from its k-point to the true top, and the gap of 8.3 eV is DD-RSH-CAM's by our DFT code. DD-RSH-CAM's share of exact exchange falls from 100% at short range to 33% at long range, which is the inverse of the crystal's electronic permittivity, and is half way between at 0.3 Å.", "The study in r²SCAN has these doubts. A hole traps itself beside it by 0.61 eV, and in the perfect crystal by 0.58 eV, so the defect hardly binds it, and the energy and levels at a charge of +1 aren't counted. The hybrid ran only on its structures, so a level beside a charge of +1 isn't settled here either.", "As the Fermi level rises through the gap, the defect's charge seems to go from +1 to 0. (+1/0) isn't settled, and came out 1.57 eV above the valence-band top and 6.76 eV below the conduction-band bottom. No negative state was found to be stable in the gap.", "Counting from the valence-band top, the study from r²SCAN's energies, in HSE06's gap of 6.2 eV, has (+1/0) at 0.61 eV. That puts (+1/0) 5.57 eV below HSE06's conduction-band bottom. That study's energy at a charge of +1 isn't plain r²SCAN's, whose self-interaction tends to spread a carrier. The trapped hole's energy is taken from its orbital, as calculated in the same structure without that carrier. Not all of that study's levels are settled.", "At a charge of 0, it has 6 O at 2.22 to 2.28 Å, where Zn had 6 O at 2.07 to 2.16 Å. At a charge of +1, with one unpaired electron and 81% of the atoms' spin on one O, it has 6 O at 2.21 to 2.36 Å, where Zn had 6 O at 2.07 to 2.16 Å.", "At a charge of +1, DD-RSH-CAM leaves a force of 1.7 eV/Å, net of any in the perfect cell, on an atom, so that state might gain up to some tenths of an eV by relaxing. With self-interaction taken out, the study in r²SCAN traps a hole 0.61 eV from the valence-band top, at a charge of +1. Methods can differ by half an eV or more on such a carrier, even on one structure."]}, "run_times": {"this_property": ["Our DFT code, r²SCAN DFPT permittivity and Born charges with their ground state (20 atoms, 45 k-points, further k-points of its own for the field's response): 17 s on 16 vCPUs (AMD EPYC).", "Our DFT code, RPA@r²SCAN dielectric matrix at one q-point with its ground state (20 atoms, 2 k-points, 926 empty bands, 150 eV screening cutoff): 19 s on 16 vCPUs (AMD EPYC).", "Our DFT code, DD-RSH-CAM single point (20 atoms, 30 k-points): 52 s on 16 vCPUs (AMD EPYC).", "Our DFT code, DD-RSH-CAM's screened stand-in single point with band energies (20 atoms, 30 k-points, bands at 2 k-points): 76 s on 16 vCPUs (AMD EPYC).", "Our DFT code, r²SCAN single point (20 atoms, 45 k-points): 12 s on 4 vCPUs (AMD EPYC).", "Our DFT code, HSE06 single point with band energies (20 atoms, 30 k-points, bands at 2 k-points): 49 s on 16 vCPUs (AMD EPYC).", "Our DFT code, r²SCAN single point with band energies (20 atoms, 90 k-points, bands at 4 k-points): 29 s on 4 vCPUs (AMD EPYC).", "Our DFT code, r²SCAN DFPT Γ-point phonons, permittivity and Born charges with their ground state (20 atoms, 45 k-points, further k-points of its own for the field's response): 28 s on 16 vCPUs (AMD EPYC).", "pydefect, finite-size charge corrections, 22 runs: 2 to 5 s each on 4 vCPUs (AMD EPYC), summing to 69 s.", "Its runs, timed or not, include those on the perfect crystal, and the semilocal search for the defect's structures."]}}